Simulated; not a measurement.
{"formula": "NbCl4", "space_group": "C2/m", "property": "Seebeck coefficient against doping and temperature", "of": {"carriers": "electrons"}, "method": {"name": "Boltzmann equation at a constant relaxation time, on r²SCAN's bands with spin–orbit coupling and without rVV10", "program": "The DFT code and BoltzTraP2 26.3.1", "known_error": "In our only tests with gaps over 1 eV in r²SCAN, on three oxides and TiCoSb, whose gaps reach 2.2 eV, it fell short of all 14 measured coefficients, typically by a third."}, "notes": ["BoltzTraP2 interpolated the bands from 97 k-points that symmetry leaves distinct, and misses further points near the edges by about 1 meV.", "Each mass is that of one parabolic band with as many electrons and the same conductivity or Seebeck coefficient. Those are of the electrons alone, and count the undoped crystal's own among them.", "The values without an axis are for grains of all orientations side by side. In so low a symmetry the axes are the conductivity's principal ones, which are found anew at each doping and temperature.", "While one sign of carrier conducts, the coefficient depends on how the relaxation time changes with energy, and not on its length. The second set of values has scattering in proportion to the density of states, which in doped crystals missed measurements by more, nearly always falling short, and sometimes had the wrong sign.", "The highest power factor is sought among the dopings of 10¹⁷ to 10²¹ per cm³ that give the coefficient the carriers' own sign, and leave the Fermi level within 0.5 eV of the gap.", "Doping only moves the Fermi level in the static crystal's bands, which is crude at 10²¹ per cm³. Phonon drag and polarons are left out, and whether the crystal can be so doped or so heated isn't calculated.", "The remaining notes are on the crystal's structure and ground state.", "The gap of a halide in r²SCAN+rVV10 is typically 25 to 35% too narrow, by our tests."], "caution": "Some of these results are doubtful; see the notes after them.", "values": {"net_doping_per_cm3": [1e+18, 1e+19, 1e+20, 1e+21], "seebeck_coefficient_microvolt_per_K": {"300 K": [-630, -432, -240, -85], "600 K": [-714, -516, -319, -130], "900 K": [-698, -549, -351, -154]}, "seebeck_coefficient_with_scattering_by_density_of_states_microvolt_per_K": {"300 K": [-565, -367, -178, -37], "600 K": [-657, -459, -264, -87], "900 K": [-674, -510, -313, -125]}, "seebeck_coefficient_by_axis_microvolt_per_K": {"best conducting": {"300 K": [-632, -435, -244, -88], "600 K": [-717, -519, -322, -132], "900 K": [-714, -550, -352, -153]}, "second": {"300 K": [-623, -426, -234, -77], "600 K": [-703, -505, -308, -118], "900 K": [-665, -538, -342, -144]}, "third": {"300 K": [-636, -438, -244, -88], "600 K": [-725, -527, -330, -148], "900 K": [-713, -563, -366, -170]}}, "conductivity_over_relaxation_time_1e18_per_ohm_m_s": {"300 K": [0.01, 0.1, 0.98, 7.9], "600 K": [0.0076, 0.075, 0.74, 6.2], "900 K": [0.0084, 0.057, 0.56, 4.8]}, "conductivity_over_relaxation_time_by_axis_1e18_per_ohm_m_s": {"best conducting": {"300 K": [0.015, 0.15, 1.4, 12], "600 K": [0.011, 0.11, 1.1, 9.5], "900 K": [0.013, 0.088, 0.86, 7.4]}, "second": {"300 K": [0.011, 0.11, 1.0, 7.8], "600 K": [0.0076, 0.075, 0.73, 5.8], "900 K": [0.0081, 0.054, 0.53, 4.4]}, "third": {"300 K": [0.0047, 0.046, 0.46, 3.6], "600 K": [0.0037, 0.037, 0.36, 3.1], "900 K": [0.0044, 0.03, 0.29, 2.6]}}, "undoped_seebeck_coefficient_microvolt_per_K": {"900 K": -710}, "undoped_seebeck_coefficient_with_scattering_by_density_of_states_microvolt_per_K": {"900 K": -720}, "undoped_seebeck_coefficient_by_axis_microvolt_per_K": {"best conducting": {"900 K": -757}, "second": {"900 K": -633}, "third": {"900 K": -727}}, "undoped_conductivity_over_relaxation_time_1e18_per_ohm_m_s": {"900 K": 0.0048}, "undoped_conductivity_over_relaxation_time_by_axis_1e18_per_ohm_m_s": {"best conducting": {"900 K": 0.0072}, "second": {"900 K": 0.0048}, "third": {"900 K": 0.0025}}, "undoped_carriers_of_each_sign_per_cm3": {"900 K": 8.2e+17}, "fermi_level_above_the_conduction_band_bottom_eV": {"300 K": [-0.13, -0.07, 0.0, 0.1], "600 K": [-0.31, -0.2, -0.07, 0.07], "900 K": [-0.5, -0.35, -0.17, 0.03]}, "conductivity_mass_in_electron_masses": {"300 K": [2.8, 2.8, 2.9, 3.6], "600 K": [3.7, 3.7, 3.8, 4.6], "900 K": [4.9, 5.0, 5.0, 5.9]}, "seebeck_mass_in_electron_masses": {"300 K": [2.9, 2.9, 2.9, 3.0], "600 K": [2.8, 2.8, 2.7, 2.5], "900 K": [2.4, 2.4, 2.4, 2.1]}, "highest_power_factor_over_relaxation_time_1e10_W_per_m_K2_s": {"300 K": 7.1, "600 K": 12, "900 K": 12}, "doping_at_that_power_factor_per_cm3": {"300 K": 4e+20, "600 K": 5e+20, "900 K": 6e+20}, "seebeck_coefficient_at_that_power_factor_microvolt_per_K": {"300 K": -145, "600 K": -182, "900 K": -193}, "gap_of_these_bands_eV": 1.23}, "structure": {"cell": {"a": 11.724, "b": 6.801, "c": 8.185, "beta": 131.88}, "sites": [["Nb", "4g", 0, 0.2194, 0], ["Cl", "4i", 0.2175, 0, 0.1807], ["Cl", "4i", 0.3099, 0, 0.8416], ["Cl", "8j", 0.0308, 0.2448, 0.3087]], "relaxed_in": "r²SCAN+rVV10", "starting_structure": "a measured one from the Crystallography Open Database"}, "ground_state": {"method": "r²SCAN+rVV10", "program": "dft", "energy_above_hull_meV_per_atom": 0, "magnetic_order": "none"}, "notes_on_the_results": {"notes": ["The undoped crystal's own electrons and holes change the coefficient by 10 μV/K or more up to 10¹⁸ per cm³ at 900 K, and the second set's often at heavier doping and lower temperature too. Those values hang on the gap, and on giving electrons and holes the same relaxation time. r²SCAN usually makes a gap too narrow. HSE06 gives these bands a gap of 2.02 eV.", "The bands have a gap of 1.23 eV, against a gap of 1.24 eV without spin–orbit coupling.", "Within 0.3 eV of their bottom, the conduction bands have minima at Γ (one valley).", "The undoped values hang on the gap, and the coefficient above all on the assumption that electrons and holes have the same relaxation time. At 300 and 600 K the gap is too wide for the sums to give them."]}, "run_times": {"this_property": ["r²SCAN single point, 2 runs (10 atoms): 8 s (45 k-points) and 16 s (180 k-points) on 4 vCPUs (AMD EPYC).", "r²SCAN single point with band energies, 2 runs (10 atoms, 45 k-points): 10 s (bands at 20 k-points) and 15 s (bands at 69 k-points) on 4 vCPUs (AMD EPYC).", "r²SCAN+SOC single point with band energies, 2 runs (10 atoms, 45 k-points): 11 s (bands at 55 k-points) and 14 s (bands at 82 k-points) on 16 vCPUs (AMD EPYC).", "BoltzTraP2, band interpolation and Boltzmann transport (10 atoms, 6 bands, 97 irreducible k-points): 4 s on 4 vCPUs (AMD EPYC).", "BoltzTraP2, band interpolation and search for valleys (10 atoms, 6 bands, 97 irreducible k-points): 2 s on 4 vCPUs (AMD EPYC).", "Together these used 10 vCPU-minutes."]}}